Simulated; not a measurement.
{"formula": "LiB6C", "space_group": "Amm2", "property": "large polarons", "method": {"name": "r²SCAN, by Fröhlich's model and Feynman's solution of it, from the band masses, the Born charges and the vibrations at Γ", "program": "dft", "known_error": "In our tests on six simple semiconductors and halides, the electrons' coupling lay within 20% of the value that follows from measurements in five (listed by Devreese, arXiv:cond-mat/0004497) and was half of it in CuCl (whose measured phonon we took from memory), and holes, edges of d or f bands and compounds of Pb, Bi or Po weren't tested."}, "notes": ["Masses are in electron masses, at the polar phonons' energy from each band edge, and α is the Fröhlich coupling. The model leaves out short-range forces, which can trap a carrier whatever its α.", "Here k is in the reciprocal vectors of the cell that is given.", "The remaining notes are on the crystal's structure and ground state.", "The gap in r²SCAN is typically 20 to 30% too narrow, by our tests."], "values": {"electron_frohlich_coupling": 0.203, "electron_polaron_binding_meV": 11, "electron_polaron_mass_m_e": 0.32, "hole_frohlich_coupling": null, "hole_polaron_binding_meV": null, "hole_polaron_mass_m_e": null, "mean_longitudinal_polar_phonon_meV": 52}, "structure": {"cell": {"a": 4.693, "b": 8.987, "c": 5.635}, "sites": [["Li", "4d", 0, 0.206, 0], ["B", "4c", 0.3171, 0, 0.0634], ["B", "4c", 0.3166, 0, 0.578], ["B", "4e", 0.5, 0.1694, 0.158], ["B", "4e", 0.5, 0.169, 0.4829], ["B", "8f", 0.1937, 0.0978, 0.3214], ["C", "4c", 0.146, 0, 0.8194]], "relaxed_in": "r²SCAN", "starting_structure": "a calculated one from the Materials Project"}, "ground_state": {"method": "r²SCAN", "program": "dft", "energy_above_hull_meV_per_atom": 0, "magnetic_order": "none"}, "notes_on_the_results": {"notes": ["ε∞ is 7.10 and ε₀ is 8.45, and 1/ε∞ − 1/ε₀, as a mean over directions, is 0.0219. The longitudinal polar modes that screen most lie between 38 and 86 meV.", "Electrons, at Γ: the conductivity mass is 0.31, and α uses ⟨√m⟩² = 0.33. Summed over the polar modes, α is 0.20, and with a mean phonon of 53 meV the length √(ħ/2mω) is 14.8 Å. The polaron is bound by 10.8 meV, and its mass is 0.32. With the band's anisotropy, the coupling is taken to add to the polaron's mass as α = 0.22 would in a round band.", "Holes, at the zone-boundary point k = (0, 1, 0): the conductivity mass is 0.47, and α uses ⟨√m⟩² = 0.48. Summed over the polar modes, α is 0.25, and with a mean phonon of 53 meV the length √(ħ/2mω) is 12.3 Å. The polaron is bound by 13.2 meV, and its mass is 0.49. None of these numbers for the holes counts as a value, since in r²SCAN another valley at Γ, or a flat stretch of the band, lies within 0.05 eV of their edge, and the model leaves that out."]}, "run_times": {"this_property": ["r²SCAN DFPT Γ-point phonons, permittivity and Born charges with their ground state (16 atoms, 120 k-points, further k-points of its own for the field's response): 23 s on 16 vCPUs (AMD EPYC).", "r²SCAN single point with band energies, 4 runs (16 atoms, 72 k-points): from 5 s (bands at 4 k-points) to 12 s (bands at 56 k-points) on 4 vCPUs (AMD EPYC), summing to 35 s.", "Together these used 8.5 vCPU-minutes."]}}